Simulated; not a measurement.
{"formula": "Na7Fe3O8", "space_group": "P-1", "property": "relaxed structure and formation energy", "method": {"name": "r²SCAN+U (U = 2.5 eV on Fe)", "program": "dft", "known_error": "On oxides and halides with a U in our tests, it missed measured formation enthalpies by 0.03 eV per atom and volumes by 1% on average. Its competing phases and elements may have used any of our builds. Put on one zero, their energies agreed within 0.13 meV per atom in nine of ten, but about one magnetic run in fifty ended in another state."}, "notes": ["A learned potential took the relaxation's first steps, and DFT finished it. No distortion of lower symmetry was looked for, except any that an order of spins or orbitals brings, so the crystal may be unstable against one.", "The hull is built from a list of measured and predicted phases of these elements, in the same method. Most of those were relaxed by a learned potential and then loosely by DFT, which in a few left the potential's cell as it was.", "The energies of the metals with a U, and of O₂, F₂ and Cl₂, each have a shift that is fitted to measured formation enthalpies.", "A label such as Na1 counts that element's sites, in the structure's order.", "The formation energy is relative to bcc Na, Fe's fitted energy and O₂'s fitted energy.", "Our list of phases has no other structure of this formula, so none was compared.", "Its gap is called direct or indirect in the zone of the magnetic cell, which is twice as large as the crystal's primitive cell and folds its bands.", "In our tests on oxides, the gap in r²SCAN with a U missed measured ones by 0.5 eV on average, and was about as often too wide as too narrow.", "r²SCAN+U can choose the wrong magnetic order, or give one to a crystal that really has none."], "values": {"formation_energy_eV_per_atom": -1.717, "energy_above_hull_meV_per_atom": 1, "band_gap_eV": 2.72, "gap_is_direct": false, "least_direct_gap_eV": 2.74, "density_g_per_cm3": 3.13, "volume_Å3_per_atom": 13.45, "magnetic_order": "antiferromagnetic", "kind_of_order_is_decided_in_this_method": true, "net_moment_μB_per_formula_unit": 0.0, "dimensions_of_bonding": 3, "is_polar": false, "nearest_neighbours_Å": {"Fe–O": 1.84, "Na–O": 2.23}, "neighbours": {"Na1": "5 O at 2.35 to 2.64 Å [distorted NaO₅ square pyramid]", "Na2": "6 O (5 at 2.39 to 2.58 and 1 at 3.03 Å) and 2 Na at 3.01 and 3.06 Å", "Na3 and Na6": "4 O at 2.23 to 2.32 Å [NaO₄, with angles of 88 to 132°]", "Na4": "6 O at 2.32 to 2.78 Å", "Na5": "5 O (4 at 2.29 to 2.40 and 1 at 2.72 Å)", "Na7": "5 O (4 at 2.26 to 2.52 and 1 at 2.93 Å) [1 more O at 3.31 Å]", "Fe1, Fe2 and Fe3": "4 O at 1.84 to 1.95 Å [FeO₄ tetrahedron, angles 101 to 119°]", "O1, O2 and O4": "1 Fe at 1.84 Å and 5 Na at 2.23 to 2.62 Å", "O3": "1 Fe at 1.84 Å and 5 Na (4 at 2.25 to 2.41 and 1 at 3.03 Å)", "O5 and O8": "2 Fe at 1.88 to 1.95 Å (119 to 122° apart) and 4 Na at 2.31 to 2.78 Å", "O6": "2 Fe at 1.89 Å (169° apart) and 4 Na at 2.34 to 2.58 Å", "O7": "2 Fe at 1.89 and 1.92 Å (132° apart) and 3 Na (1 at 2.30, 1 at 2.64 and 1 at 2.93 Å)"}, "shortest_distances_of_other_pairs_Å": {"Na–Na": 2.94, "Na–Fe": 2.99, "Fe–Fe": 3.31}, "lowest_mixture_of_other_formulas": [{"formula": "Na3FeO3", "space_group": "P2_1/c", "share_of_atoms": 0.778, "formation_energy_eV_per_atom": -1.695, "structure_is_from": "the Materials Project"}, {"formula": "NaFeO2", "space_group": "R-3m", "share_of_atoms": 0.222, "formation_energy_eV_per_atom": -1.797, "structure_is_from": "the Materials Project"}], "energy_above_that_mixture_meV_per_atom": 1}, "measured": ["Measured at an unlisted temperature: a = 5.953 Å, b = 8.271 Å, c = 11.408 Å, α = 68.89°, β = 78.41° and γ = 70.66° (Brachtel and Hoppe, Zeitschrift für anorganische und allgemeine Chemie 446, 87, 1978; COD 1534304). The relaxed volume is 1.6% smaller. In the measured cell, the relaxed fractional coordinates put every atom within 0.10 Å of its measured place.", "Measured: volume 13.89 Å³/atom (diffraction).", "Measured: volume 13.67 Å³/atom (diffraction)."], "structure": {"cell": {"a": 5.92, "b": 8.257, "c": 11.312, "alpha": 68.72, "beta": 78.6, "gamma": 70.65}, "sites": [["Na", "2i", 0.0037, 0.4377, 0.2811], ["Na", "2i", 0.0431, 0.9361, 0.7776], ["Na", "2i", 0.122, 0.6414, 0.4343], ["Na", "2i", 0.1923, 0.1367, 0.9541], ["Na", "2i", 0.2226, 0.0681, 0.4719], ["Na", "2i", 0.2304, 0.5458, 0.9508], ["Na", "2i", 0.3724, 0.2208, 0.6652], ["Fe", "2i", 0.3148, 0.7393, 0.1481], ["Fe", "2i", 0.4416, 0.154, 0.153], ["Fe", "2i", 0.4553, 0.6887, 0.6384], ["O", "2i", 0.009, 0.7517, 0.2279], ["O", "2i", 0.1427, 0.3105, 0.1153], ["O", "2i", 0.1745, 0.782, 0.5592], ["O", "2i", 0.2614, 0.3442, 0.4645], ["O", "2i", 0.2974, 0.7952, 0.9702], ["O", "2i", 0.4049, 0.9333, 0.1572], ["O", "2i", 0.4424, 0.4699, 0.7759], ["O", "2i", 0.4513, 0.8917, 0.6892]], "relaxed_in": "r²SCAN+U (U = 2.5 eV on Fe)", "before_relaxation": {"source": "a measured one from the Crystallography Open Database", "space_group": "P-1", "cell": {"a": 5.953, "b": 8.271, "c": 11.408, "alpha": 68.89, "beta": 78.41, "gamma": 70.66}, "sites": [["Na", "2i", 0.0094, 0.4377, 0.2798], ["Na", "2i", 0.0465, 0.9328, 0.7749], ["Na", "2i", 0.1245, 0.6415, 0.4351], ["Na", "2i", 0.1878, 0.1394, 0.9538], ["Na", "2i", 0.2229, 0.0689, 0.4693], ["Na", "2i", 0.2357, 0.5426, 0.9495], ["Na", "2i", 0.3716, 0.2222, 0.667], ["Fe", "2i", 0.317, 0.7407, 0.15], ["Fe", "2i", 0.4384, 0.1562, 0.1504], ["Fe", "2i", 0.4557, 0.6872, 0.6377], ["O", "2i", 0.013, 0.752, 0.2273], ["O", "2i", 0.1417, 0.3097, 0.1141], ["O", "2i", 0.1746, 0.7827, 0.5621], ["O", "2i", 0.2648, 0.3437, 0.4665], ["O", "2i", 0.3091, 0.7878, 0.9746], ["O", "2i", 0.4075, 0.9336, 0.1583], ["O", "2i", 0.4455, 0.4668, 0.7724], ["O", "2i", 0.4572, 0.8814, 0.6956]]}}, "notes_on_the_results": {"notes": ["Through its 4 to 6 O, each Na shares a face with 0 to 1 Na, edges with 4 to 6 Na and 0 to 4 Fe, and corners with 5 to 8 Na (Na–O–Na 81 to 172°) and 1 to 6 Fe. Through its 4 O, Fe1 shares edges with 4 Na, and corners with 8 Na and 3 Fe (Fe–O–Fe 122 to 169°). Through its 4 O, Fe2 shares edges with 5 Na, and corners with 7 Na and 3 Fe (Fe–O–Fe 119 to 169°). Through its 4 O, Fe3 shares edges with 4 Na, and corners with 9 Na and 2 Fe (Fe–O–Fe 119 to 132°).", "The relaxed crystal is itself among the listed phases, one from the Materials Project, and the Materials Project or the COD lists a sample in its space group.", "Occupations of the d shells' natural orbitals, out of 1 for each spin, with U = 2.5 eV on Fe: Fe1, majority 1.00 × 2, 0.99 × 3 and minority 0.24, 0.23, 0.22, 0.14, 0.13; Fe2, majority 1.00 × 2, 0.99 × 3 and minority 0.25, 0.23, 0.21, 0.14, 0.13; Fe3, majority 1.00 × 2, 0.99 × 3 and minority 0.25, 0.24, 0.20, 0.15, 0.13."]}, "run_times": {"relaxation_and_ground_state": ["The learned potential PET-OMat, first guess at the structure, which DFT may not use (36 atoms): 14 s on 4 vCPUs (AMD EPYC).", "r²SCAN+U single point, 57 runs: from 9 s (36 atoms, 24 k-points, spin-polarised, light settings) to 74 s (72 atoms, 48 k-points, spin-polarised) on 16 vCPUs (AMD EPYC), summing to 18 min.", "r²SCAN+U relaxation, 2 runs (spin-polarised, 5 steps): 33 s (36 atoms, 24 k-points) and 41 s (72 atoms, 12 k-points) on 16 vCPUs (AMD EPYC).", "r²SCAN+U single point with band energies, 2 runs (72 atoms, 48 k-points, spin-polarised): 2.1 min (bands at 37 k-points) and 3.1 min (bands at 74 k-points) on 16 vCPUs (AMD EPYC).", "Together these used 6.4 vCPU-hours."]}}